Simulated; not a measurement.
{"formula": "Ca2Sn3O8", "space_group": "P6_3mc", "property": "relaxed structure and formation energy", "method": {"name": "r²SCAN", "program": "dft", "known_error": "On oxides and halides in our tests, it missed measured formation enthalpies by 0.07 eV per atom and volumes by 1% on average. Its competing phases and elements may have used one too. Put on one zero, their energies agreed within 0.13 meV per atom in nine of ten, but about one magnetic run in fifty ended in another state."}, "notes": ["A learned potential took the relaxation's first steps, and DFT finished it. No distortion of lower symmetry was looked for, except any that an order of spins or orbitals brings, so the crystal may be unstable against one.", "The values with spin–orbit coupling rest on a further run, with no atom moved. All the others leave it out.", "The hull is built from a list of measured and predicted phases of these elements, in the same method. Most of those were relaxed by a learned potential and then loosely by DFT, which in a few left the potential's cell as it was.", "A label such as Ca1 counts that element's sites, in the structure's order.", "The formation energy is relative to fcc Ca, grey Sn and O₂ molecules.", "The relaxed crystal is itself among the listed phases, one from the Materials Project.", "The gap in r²SCAN is typically 20 to 30% too narrow, by our tests."], "structure": {"cell": {"a": 6.391, "c": 10.432}, "sites": [["Ca", "2b", "1/3", "2/3", 0], ["Ca", "2b", "1/3", "2/3", 0.3845], ["Sn", "6c", 0.1643, 0.8357, 0.6693], ["O", "2a", 0, 0, 0.065], ["O", "2b", "1/3", "2/3", 0.7772], ["O", "6c", 0.161, 0.839, 0.2626], ["O", "6c", 0.4765, 0.5235, 0.5597]], "relaxed_in": "r²SCAN", "before_relaxation": {"source": "a calculated one from the Alexandria database", "space_group": "P6_3mc", "cell": {"a": 6.472, "c": 10.559}, "sites": [["Ca", "2b", "1/3", "2/3", 0], ["Ca", "2b", "1/3", "2/3", 0.3833], ["Sn", "6c", 0.1642, 0.8358, 0.6682], ["O", "2a", 0, 0, 0.0634], ["O", "2b", "1/3", "2/3", 0.7772], ["O", "6c", 0.1617, 0.8383, 0.2619], ["O", "6c", 0.4767, 0.5233, 0.5577]]}}, "values": {"formation_energy_eV_per_atom": -2.273, "energy_above_hull_meV_per_atom": 81, "cohesive_energy_eV_per_atom": 5.09, "band_gap_eV": 2.84, "gap_is_direct": false, "least_direct_gap_eV": 2.87, "density_g_per_cm3": 5.08, "volume_Å3_per_atom": 14.19, "magnetic_order": "none", "formation_energy_with_spin_orbit_eV_per_atom": -2.268, "band_gap_with_spin_orbit_eV": 2.84, "least_direct_gap_with_spin_orbit_eV": 2.87, "dimensions_of_bonding": 3, "is_polar": true, "nearest_neighbours_Å": {"Sn–O": 2.05, "Ca–O": 2.2}, "neighbours": {"Ca1": "4 O (3 at 2.20 and 1 at 2.32 Å) [CaO₄ tetrahedron]", "Ca2": "6 O (3 at 2.29 and 3 at 2.42 Å) [CaO₆ octahedron, angles 69 to 98°]", "Sn": "6 O at 2.05 to 2.18 Å [SnO₆ octahedron, angles 81 to 99°]", "O1": "3 Sn at 2.12 Å", "O2": "3 Sn at 2.18 Å and 1 Ca at 2.32 Å", "O3": "2 Sn at 2.05 Å (101° apart) and 1 Ca at 2.29 Å", "O4": "2 Sn at 2.09 Å and 2 Ca at 2.20 and 2.42 Å"}, "shortest_distances_of_other_pairs_Å": {"Sn–Sn": 3.15, "Ca–Sn": 3.51, "Ca–Ca": 3.88}, "lowest_mixture_of_other_formulas": [{"formula": "CaSnO3", "space_group": "Pnma", "share_of_atoms": 0.769, "formation_energy_eV_per_atom": -2.5, "structure_is_from": "the Materials Project"}, {"formula": "SnO2", "space_group": "P4_2/mnm", "share_of_atoms": 0.231, "formation_energy_eV_per_atom": -1.869, "structure_is_from": "the Materials Project"}], "energy_above_that_mixture_meV_per_atom": 81}, "notes_on_the_results": {"notes": ["Through its 4 O, Ca1 shares corners with 3 Ca (Ca–O–Ca 114°) and 9 Sn. Through its 6 O, Ca2 shares edges with 3 Sn, and corners with 3 Ca (Ca–O–Ca 114°) and 6 Sn. Through its 6 O, Sn shares edges with 1 Ca and 4 Sn, and corners with 5 Ca.", "Another structure of this formula, one from the Materials Project in space group C2/m, lies 65 meV per atom below the crystal. That structure has a formation energy of −2.338 eV per atom and 13.9 Å³ per atom, and is listed with 13 atoms in its primitive cell. On its own mesh of k-points, that structure's gap is 3.3 eV in r²SCAN.", "No moments survive from a start with parallel spins.", "The band gap is indirect, from a point near k = (0.29, 0.19, 0) to Γ. The least direct gap lies at Γ. Here k is in the reciprocal axes of the conventional cell."]}, "run_times": {"relaxation_and_ground_state": ["The learned potential PET-MAD, first guess at the structure, which DFT may not use (26 atoms): 13 s on 4 vCPUs (AMD EPYC).", "r²SCAN single point, 3 runs (26 atoms): from 14 s (18 k-points) to 34 s (144 k-points) on 4 vCPUs (AMD EPYC), summing to 82 s.", "r²SCAN relaxation (26 atoms, 48 k-points, 5 steps): 11 s on 16 vCPUs (AMD EPYC).", "r²SCAN single point with band energies (26 atoms, 48 k-points, bands at 40 k-points): 17 s on 16 vCPUs (AMD EPYC).", "r²SCAN single point with band energies (26 atoms, 48 k-points, bands at 17 k-points): 31 s on 4 vCPUs (AMD EPYC).", "r²SCAN+SOC single point with band energies (26 atoms, 18 k-points, bands at 9 k-points): 26 s on 16 vCPUs (AMD EPYC).", "Together these used 23 vCPU-minutes."]}}